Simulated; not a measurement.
{"material": "amorphous SiO₂/largely crystalline HfO₂ with an oxide layer of Ac, at 10.9×10¹⁴ cations/cm²", "family": "thinner and thicker dipole layers between amorphous silica and largely crystalline hafnia", "design": {"dopant": "Ac", "codopant": null, "share": 50, "cations": 12}, "added_cations_1e14_per_cm2": {"Ac": 10.88}, "method": "Learned potentials made this structure. NEP89 quenched the two films, and PET-MAD relaxed them, and then, with every mass set to 25 u, melted the middle of the stack at 5000 K, held it at 3200 K for 4.5 ps, cooled it to 1400 K in 9 ps and then to 100 K, and relaxed it. r²SCAN at 500 eV (PAW, Γ point, dipole correction) then relaxed it for up to 12 steps, towards 0.12 eV/Å. Atoms tagged 0 stayed where the potentials put them, and those tagged 2 moved as one body. The undoped stacks' and crystalline oxides' values were calculated beforehand in the DFT code, with the same PAW files. A threshold shift is the vacuum step of a blank, which is the same stack with a layer of HfO₂, less this stack's. The blank's layer has as many cations as this one. What HSE06 adds to the blank is taken from a blank with eight. No cell was tested for whether bonds still join the silica to the hafnia.", "check_against_measurements": "At this dose the method failed its check. With La, Al and Y, mean shifts from the blank were 0.37 V off, where predicting no shift gives 0.29, though the three came out in the measured order. From the stack with no layer, which wasn't the check's zero, they were 0.20 V off. The measured values were interpolated or scaled from other doses, and the other elements and quantities are unchecked at this one. No measured shift was compared for Ac.", "limits": "There is no silicon channel, gate metal or fixed charge, and the layer was put at the interface by hand. The potentials have no explicit long-range electrostatics. PET-MAD's energies favour large dipoles more than r²SCAN's do, so it probably exaggerates differences between layers. The slab's free faces can set its gap. The melt's height is fixed by an assumed volume for each oxide, which the added thickness mostly repeats.", "note": "This is one small glass. Its step scatters from glass to glass by 0.6 to 1.2 V, depending on the layer, so only the mean of many is a prediction. A state's shares are as the DFT code divides it among the atoms, and another division would give other shares.", "zero_of_the_shifts": "The blank only adds HfO₂ to HfO₂, which should shift nothing, yet its vacuum step lies 0.41 ± 0.05 V from that of the stack with no layer, for an unknown cause. So the zero of these shifts is unsure by about that much, and those from the blank were mostly more negative than the measured ones.", "threshold_shift_of_all_cells_V": {"mean": -0.761, "standard_error": 0.081, "cells": 127, "mean_from_the_stack_with_no_layer": -0.349}, "r2SCAN": {"vacuum_step_hafnia_less_silica_eV": 0.928, "slab_gap_eV": 3.275, "highest_filled_state_shares": {"O": 0.95, "Si": 0.0, "Hf": 0.02, "Ac": 0.03}, "lowest_empty_state_shares": {"O": 0.72, "Si": 0.21, "Hf": 0.0, "Ac": 0.07}, "threshold_shift_V": -2.874, "largest_force_left_eV_per_angstrom": 0.109, "dopants": {"Ac": {"effective_coordination_number": 5.49, "oxygen_bond_angstrom": 2.524, "share_of_its_oxygens_on_Si": 0.48, "share_of_its_oxygens_on_Hf": 0.57}}, "Si_O_Si_bridges": 39, "oxygens_on_one_Si": 18, "O_O_bonds": 0}, "structure_from_the_learned_potentials": {"cell_angstrom": [10.5, 10.5, 32.0], "elements": "O O O O O Si O Si O O O O Si O Si O Si O Si O O O O Si O Si Si Si O Si O O O Si O Si Si O Si Si O O Si O O Si O Si O O O O O O O Si Si O O O O Si O O O O O O Si O O Si O O O O Hf O Hf Hf Hf Hf O O O O O O O Hf O O O O O O Hf O Hf Hf O O O O O O Hf O O O O Hf O Hf O O O Hf O Hf O O O O Hf O O O O O Hf Hf Hf O O Hf Hf O O Hf O Hf Hf Hf Ac Ac O O O O Ac O O O O Ac Ac O Ac O O Ac O Ac Ac Ac Ac O O Ac O O O O", "tags": "111010001010100110011111111010010001111111010010001100111010000001000010112111222221212221211121221211112122112121212222221122122212111112112112111111111111111111111111111111", "positions_angstrom": [[5.723, 3.706, 11.566], [2.353, 7.544, 9.926], [8.01, 6.889, 10.252], [7.817, 4.798, 8.25], [5.117, 4.308, 14.52], [1.522, 1.25, 6.5], [5.402, 3.393, 7.993], [4.64, 0.647, 6.631], [4.499, 0.393, 13.058], [2.52, 8.545, 5.68], [3.94, 4.534, 10.04], [1.077, 5.396, 6.98], [4.473, 0.526, 9.744], [9.558, 6.74, 8.212], [8.636, 4.002, 7.094], [9.281, 1.27, 9.558], [2.449, 7.714, 13.95], [3.071, 0.876, 6.386], [10.462, 2.067, 8.853], [3.817, 7.034, 14.552], [0.024, 7.392, 11.225], [8.72, 9.066, 11.766], [4.032, 1.951, 10.368], [0.271, 4.119, 10.922], [9.045, 2.699, 14.546], [1.612, 7.555, 17.744], [5.709, 10.037, 12.408], [1.106, 8.886, 6.397], [8.452, 6.62, 12.815], [4.436, 5.568, 5.998], [0.708, 10.421, 5.937], [0.799, 2.898, 10.003], [4.964, 9.688, 5.997], [10.241, 6.297, 6.792], [1.336, 2.779, 5.894], [9.646, 3.36, 15.919], [1.548, 6.863, 11.143], [9.721, 0.848, 12.821], [4.196, 3.407, 11.228], [8.672, 10.036, 13.075], [2.517, 7.184, 12.378], [9.442, 4.764, 10.19], [2.011, 4.146, 6.526], [7.142, 0.147, 12.997], [1.316, 8.785, 8.024], [4.153, 4.334, 8.478], [8.106, 2.849, 12.104], [5.995, 3.208, 6.469], [0.04, 7.7, 6.014], [4.352, 5.691, 7.619], [1.4, 5.252, 11.041], [0.188, 4.509, 15.489], [7.597, 3.036, 6.363], [9.241, 5.176, 6.125], [3.137, 10.081, 9.802], [9.338, 2.469, 12.99], [8.924, 7.473, 11.545], [9.753, 3.099, 7.835], [5.681, 8.462, 12.531], [5.626, 4.54, 5.604], [3.855, 8.33, 7.918], [4.02, 8.399, 6.289], [4.667, 7.1, 5.552], [5.421, 1.825, 5.865], [1.115, 1.322, 8.045], [5.694, 0.025, 10.716], [2.792, 3.655, 7.88], [5.012, 0.698, 8.215], [2.661, 8.774, 8.941], [3.067, 4.83, 5.484], [3.13, 3.281, 12.413], [8.626, 5.834, 9.18], [6.862, 2.78, 21.872], [4.668, 7.924, 21.807], [2.147, 2.118, 26.514], [2.099, 5.878, 22.771], [5.155, 1.755, 21.239], [5.732, 5.574, 22.848], [7.397, 8.515, 26.087], [2.145, 5.929, 24.992], [0.396, 8.516, 26.09], [0.397, 3.265, 26.089], [7.397, 7.042, 24.699], [9.038, 0.588, 22.845], [0.396, 9.767, 24.505], [2.229, 0.529, 22.889], [0.397, 1.794, 24.7], [5.648, 7.37, 26.513], [0.397, 4.517, 24.507], [5.788, 7.085, 20.259], [9.144, 9.809, 26.461], [10.5, 0.774, 20.686], [9.244, 3.777, 21.491], [8.755, 2.317, 19.26], [9.145, 2.118, 26.513], [9.656, 8.68, 22.003], [3.897, 8.515, 26.091], [7.395, 1.793, 24.699], [8.679, 1.917, 21.258], [5.646, 5.929, 24.991], [10.238, 2.15, 16.784], [3.853, 0.034, 20.609], [4.432, 8.061, 19.014], [3.305, 3.249, 16.484], [2.146, 7.369, 26.516], [1.748, 8.586, 22.167], [5.645, 0.68, 24.989], [9.146, 7.368, 26.515], [7.225, 8.151, 21.231], [7.382, 0.341, 20.683], [3.894, 4.515, 24.508], [0.486, 10.205, 22.384], [7.396, 9.766, 24.504], [6.329, 4.308, 16.092], [3.894, 9.765, 24.506], [1.922, 1.481, 14.601], [2.144, 9.81, 26.464], [2.146, 0.68, 24.99], [0.397, 7.043, 24.7], [9.146, 0.68, 24.988], [5.646, 2.119, 26.514], [5.646, 4.561, 26.466], [5.588, 0.185, 22.726], [9.128, 6.022, 22.888], [7.396, 3.265, 26.09], [3.896, 1.793, 24.701], [0.01, 7.546, 17.268], [3.896, 7.042, 24.703], [7.394, 4.516, 24.506], [2.143, 4.56, 26.466], [7.59, 4.78, 22.29], [9.146, 5.93, 24.991], [7.428, 9.669, 22.368], [3.849, 3.152, 21.671], [7.047, 7.679, 18.521], [3.28, 9.724, 18.782], [3.886, 5.044, 22.282], [9.146, 4.558, 26.463], [5.315, 2.155, 19.348], [0.244, 1.515, 18.752], [5.647, 9.811, 26.463], [0.36, 6.925, 22.227], [3.657, 9.443, 22.387], [3.896, 3.265, 26.091], [6.993, 0.921, 18.168], [3.328, 4.083, 18.727], [6.892, 6.198, 15.244], [9.183, 9.321, 14.418], [8.436, 4.216, 16.644], [10.485, 6.496, 20.375], [9.385, 6.66, 15.181], [1.192, 6.896, 14.56], [2.294, 6.095, 17.68], [1.611, 8.488, 19.112], [7.282, 5.527, 20.47], [5.112, 7.518, 16.81], [7.234, 2.268, 10.173], [4.747, 10.286, 17.402], [2.519, 4.524, 14.731], [9.506, 10.401, 18.008], [2.159, 9.307, 13.94], [2.129, 0.861, 12.463], [0.909, 3.35, 19.124], [4.231, 1.315, 15.592], [9.394, 4.725, 19.216], [5.886, 6.11, 13.041], [0.614, 10.232, 15.934], [4.329, 5.575, 20.42], [1.923, 0.656, 18.007], [9.175, 8.451, 19.416], [2.511, 8.624, 16.822], [0.083, 3.412, 12.414], [6.289, 2.294, 16.364], [5.334, 5.191, 17.485]]}, "structure_after_r2SCAN": {"cell_angstrom": [10.5, 10.5, 32.0], "elements": "O O O O O Si O Si O O O O Si O Si O Si O Si O O O O Si O Si Si Si O Si O O O Si O Si Si O Si Si O O Si O O Si O Si O O O O O O O Si Si O O O O Si O O O O O O Si O O Si O O O O Hf O Hf Hf Hf Hf O O O O O O O Hf O O O O O O Hf O Hf Hf O O O O O O Hf O O O O Hf O Hf O O O Hf O Hf O O O O Hf O O O O O Hf Hf Hf O O Hf Hf O O Hf O Hf Hf Hf Ac Ac O O O O Ac O O O O Ac Ac O Ac O O Ac O Ac Ac Ac Ac O O Ac O O O O", "tags": "111010001010100110011111111010010001111111010010001100111010000001000010112111222221212221211121221211112122112121212222221122122212111112112112111111111111111111111111111111", "positions_angstrom": [[5.713, 3.635, 11.508], [2.378, 7.586, 9.957], [8.009, 6.925, 10.213], [7.817, 4.798, 8.25], [5.036, 4.445, 14.5], [1.522, 1.25, 6.5], [5.402, 3.393, 7.993], [4.64, 0.647, 6.631], [4.487, 0.562, 12.99], [2.52, 8.545, 5.68], [3.959, 4.594, 10.022], [1.077, 5.396, 6.98], [4.386, 0.574, 9.715], [9.558, 6.74, 8.212], [8.636, 4.002, 7.094], [9.303, 1.226, 9.519], [2.362, 7.881, 13.913], [3.071, 0.876, 6.386], [10.462, 2.067, 8.853], [3.752, 7.267, 14.526], [0.004, 7.421, 11.17], [8.747, 9.154, 11.694], [3.954, 2.014, 10.28], [0.281, 4.149, 10.895], [8.959, 2.849, 14.489], [1.566, 7.8, 17.703], [5.656, 10.169, 12.354], [1.106, 8.886, 6.397], [8.416, 6.723, 12.791], [4.436, 5.568, 5.998], [0.708, 10.421, 5.937], [0.793, 2.9, 9.994], [4.964, 9.688, 5.997], [10.241, 6.297, 6.792], [1.336, 2.779, 5.894], [9.55, 3.583, 15.837], [1.522, 6.878, 11.135], [9.686, 0.981, 12.774], [4.172, 3.436, 11.204], [8.631, 10.168, 12.976], [2.447, 7.121, 12.411], [9.466, 4.784, 10.148], [2.011, 4.146, 6.526], [7.141, 0.354, 12.724], [1.316, 8.785, 8.024], [4.153, 4.334, 8.478], [8.189, 3.071, 11.995], [5.995, 3.208, 6.469], [0.04, 7.7, 6.014], [4.352, 5.691, 7.619], [1.409, 5.284, 10.9], [0.073, 4.714, 15.34], [7.597, 3.036, 6.363], [9.241, 5.176, 6.125], [3.058, 10.137, 9.727], [9.332, 2.612, 12.958], [8.908, 7.542, 11.517], [9.753, 3.099, 7.835], [5.68, 8.608, 12.536], [5.626, 4.54, 5.604], [3.855, 8.33, 7.918], [4.02, 8.399, 6.289], [4.667, 7.1, 5.552], [5.421, 1.825, 5.865], [1.115, 1.322, 8.045], [5.593, 0.028, 10.649], [2.792, 3.655, 7.88], [5.012, 0.698, 8.215], [2.661, 8.774, 8.941], [3.067, 4.83, 5.484], [3.09, 3.387, 12.354], [8.626, 5.834, 9.18], [6.784, 3.116, 21.845], [4.691, 8.327, 21.816], [2.058, 2.442, 26.483], [2.03, 6.2, 22.762], [5.113, 2.058, 21.182], [5.643, 5.886, 22.835], [7.308, 8.839, 26.056], [2.056, 6.253, 24.961], [0.307, 8.84, 26.059], [0.308, 3.589, 26.058], [7.308, 7.366, 24.668], [8.941, 0.905, 22.811], [0.307, 10.091, 24.474], [2.122, 0.864, 22.868], [0.308, 2.118, 24.668], [5.558, 7.694, 26.482], [0.308, 4.841, 24.476], [5.736, 7.43, 20.216], [9.055, 10.133, 26.43], [10.394, 1.051, 20.628], [9.158, 4.081, 21.454], [8.66, 2.594, 19.209], [9.056, 2.442, 26.482], [9.592, 8.973, 22.009], [3.808, 8.839, 26.059], [7.306, 2.116, 24.668], [8.591, 2.23, 21.195], [5.556, 6.253, 24.96], [10.15, 2.402, 16.725], [3.77, 0.344, 20.574], [4.367, 8.382, 19.016], [3.252, 3.476, 16.506], [2.057, 7.692, 26.484], [1.684, 8.915, 22.137], [5.556, 1.004, 24.958], [9.057, 7.692, 26.484], [7.192, 8.513, 21.148], [7.219, 0.709, 20.69], [3.805, 4.839, 24.477], [0.397, 10.518, 22.338], [7.307, 10.09, 24.472], [6.237, 4.534, 16.086], [3.805, 10.089, 24.475], [1.833, 1.668, 14.555], [2.055, 10.134, 26.432], [2.056, 1.004, 24.959], [0.307, 7.367, 24.669], [9.057, 1.004, 24.957], [5.557, 2.443, 26.483], [5.556, 4.885, 26.434], [5.493, 0.545, 22.735], [9.046, 6.326, 22.876], [7.307, 3.588, 26.059], [3.807, 2.117, 24.669], [-0.052, 7.701, 17.304], [3.807, 7.366, 24.672], [7.305, 4.84, 24.475], [2.054, 4.884, 26.435], [7.506, 5.085, 22.246], [9.057, 6.253, 24.96], [7.307, 10.0, 22.331], [3.802, 3.471, 21.587], [6.98, 8.002, 18.47], [3.2, 10.016, 18.742], [3.811, 5.343, 22.25], [9.056, 4.882, 26.432], [5.25, 2.441, 19.302], [0.159, 1.802, 18.687], [5.558, 10.134, 26.432], [0.283, 7.23, 22.212], [3.574, 9.779, 22.344], [3.807, 3.588, 26.06], [6.92, 1.084, 18.122], [3.313, 4.315, 18.749], [6.775, 6.408, 15.217], [8.998, 9.494, 14.377], [8.365, 4.48, 16.552], [10.424, 6.781, 20.382], [9.27, 6.884, 15.21], [1.102, 7.139, 14.593], [2.341, 6.388, 17.582], [1.588, 8.727, 19.076], [7.196, 5.855, 20.457], [5.0, 7.792, 16.784], [7.206, 2.124, 10.274], [4.682, 10.501, 17.327], [2.442, 4.778, 14.786], [9.468, 10.66, 17.918], [2.057, 9.453, 13.723], [2.041, 1.04, 12.42], [0.812, 3.638, 19.054], [4.19, 1.586, 15.515], [9.312, 5.021, 19.156], [5.804, 6.237, 13.034], [0.549, 10.468, 15.877], [4.246, 5.948, 20.432], [1.846, 0.93, 18.008], [9.157, 8.75, 19.408], [2.397, 8.91, 16.758], [0.14, 3.487, 12.403], [6.269, 2.522, 16.346], [5.273, 5.438, 17.48]]}, "run_times": ["melt and quench of 2 cells with the learned potential PET-MAD, 64 runs (174 atoms): 2,699 to 5,147 s each on 4 vCPUs (AMD EPYC, Intel Xeon).", "r²SCAN relaxation, 128 runs (174 atoms): 419 to 4,135 s each on 16 vCPUs (AMD EPYC, Intel Xeon).", "a step, with no result as it stopped with an error, 8 runs: 7 to 9 s each on 16 vCPUs (AMD EPYC, Intel Xeon)."]}